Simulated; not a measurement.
{"material": "amorphous Ga₂O₃", "defect": "interstitial Na", "method": "These results are calculated by density functional theory, in the hybrid HSE06 unless a key names another functional. The film is modelled by 6 periodic cells, with no surface, which were chosen from 8 for a low energy and a wide gap. First the learned potential PET-MAD-S 1.6 quenched them from the melt at about 50 K/ps, with springs to keep hot anions from pairing. r²SCAN then aged each by keeping whichever of over 100 local disturbances lowered it, and r²SCAN+rVV10 relaxed it to zero stress. Plain r²SCAN then relaxed its atoms once more. Each site is a random hollow of a cell. The film only relaxes about the defect, and isn't melted or annealed with it, so an impurity that was there during growth may be bonded otherwise. The search can move the defect by a bond or more, and to another place at each charge. Our plane-wave PAW DFT code relaxed each charge at fixed volume and spin, first in r²SCAN (500 eV) from distorted starts and from the neighbouring charges' structures, and then in HSE06 (450 eV) from the best of those, at the k-point (¼, ¼, ¼), with Γ too for the band edges. Spin–orbit coupling and zero-point motion are left out. Charged cells have Kumagai and Oba's correction, and vertical levels that of Gake et al., both in our own code, with the film's dielectric constants from perturbation theory in r²SCAN, at Γ in one to three of its cells.", "known_error": "In our tests, mostly on vacancies, H and main-group guests in oxides and nitrides, a site's thermodynamic level in HSE06 moved by 0.05 eV in VASP at the same structures (root mean square), by 0.2 in a cell four times as large, and by 0.2 with 60% more starts, which moved a mean of six sites by 0.1. Most hardly moved, and a few by 1 eV or more. Those starts moved HSE06's vertical levels by 0.4 eV, and formation energies in both HSE06 and r²SCAN by 0.2, apart from two sites in Si₃N₄. Where we compared them, HSE06's gaps of such cells lay from about 1.5 eV under measured ones (SiO₂ and AlN) to about 1 over (Nb₂O₅), so whether a level near an edge is in a real film's gap isn't settled.", "check_against_measurements": "In HSE06, eleven vertical levels in amorphous oxides were 0.9 eV from measured absorption, photoemission and detrapping energies (root mean square), which misses our bar of 0.6, though an absorption also has the attraction that these leave out. The error in a change was 1.2 eV, against 2.1 for predicting none. HSE06's thermodynamic levels in two silicate glasses failed against redox potentials in melts: under 80% of pairs were in order, and changes were worse than predicting none. A melt compensates each charge and these cells don't, and the errors follow the defect's charge, by about 1 eV for each unit.", "definitions": "A level is the Fermi level at which two relaxed charges are equal in energy, whatever barrier lies between them. A vertical level keeps the atoms of its first charge, and has no attraction between electron and hole. Each method's edges are its own highest filled and lowest empty levels of the same cell with nothing added. They can be tail states, and they and the film's own traps can lie on the miscoordinated atoms that a fast quench leaves. U is the level at which a charge gains an electron less that at which it loses one. It is given only at sites where every carrier is on or beside the defect, and the spin on the Na changes in both steps with no bond between anions made or broken, so its mean needn't be the difference of the mean levels. A carrier counts as spread if under about half of it lies in a sphere of 15 atoms' volume. So small a cell can't hold a shallow, hydrogen-like state. A state with no unpaired electron is spin-restricted. Each method has its own state of each charge, which is the lowest that it found, except that one with a spread carrier has to be 0.7 eV lower to count, and one with a carrier trapped elsewhere 0.5 eV. Charges that weren't tried can be lower, as the film itself can trap further carriers. A bond is any contact within 0.45 Å of the covalent radii's sum that no third atom bridges at over 80°. Formation energies have the Fermi level at the method's own valence edge, and exchange atoms with bcc Na. They leave out what the glass itself gained, where undoing the defect shows a gain. If the Na held all the change, its formal valence would be the charge. An atom's spin or share is that in its Voronoi cell.", "charges_tried": ["+1", "0"], "site": "1 of 6", "place_angstrom": [10.57, 4.43, 3.13], "the_host_cells_atoms_by_number_of_bonds_in_r2scan": {"Ga": {"4": 16, "5": 20, "6": 6}, "O": {"2": 1, "3": 50, "4": 12}}, "structure_before_relaxing_made_from_the_r2scan_host": {"lattice_angstrom": [[11.111, 0.098, 0.059], [0.102, 10.433, 0.263], [0.052, 0.265, 10.515]], "positions_angstrom": {"Ga1": [1.2, 8.9, 10.68], "Ga2": [6.72, 6.31, 1.29], "Ga3": [4.69, 10.46, 4.02], "Ga4": [2.4, 1.36, 5.32], "Ga5": [0.75, 6.71, 3.29], "Ga6": [3.93, 7.1, 3.35], "Ga7": [7.64, 6.76, 4.57], "Ga8": [7.87, 10.58, 6.47], "Ga9": [4.87, 10.24, 7.3], "Ga10": [8.64, 5.41, 9.49], "Ga11": [9.61, 8.95, 4.11], "Ga12": [8.02, 1.93, 9.23], "Ga13": [0.39, 2.63, 6.72], "Ga14": [7.77, 4.08, 3.4], "Ga15": [0.97, 6.97, 7.98], "Ga16": [3.79, 9.96, 0.9], "Ga17": [10.51, 0.43, 1.22], "Ga18": [8.23, 3.24, 6.55], "Ga19": [3.12, 8.26, 6.11], "Ga20": [4.16, 3.68, 3.56], "Ga21": [2.59, 4.76, 1.36], "Ga22": [6.22, 7.37, 7.66], "Ga23": [4.3, 7.14, -0.04], "Ga24": [2.93, 4.66, 9.01], "Ga25": [0.08, 9.61, 6.34], "Ga26": [8.02, 1.29, 3.11], "Ga27": [6.53, 9.09, 2.54], "Ga28": [5.93, 2.19, 5.08], "Ga29": [11.17, 5.56, 0.23], "Ga30": [2.01, 1.66, 2.13], "Ga31": [10.14, 5.52, 5.84], "Ga32": [9.03, 7.78, 7.33], "Ga33": [10.0, 10.26, 9.36], "Ga34": [2.04, 0.91, 8.44], "Ga35": [4.84, 1.81, 9.4], "Ga36": [6.63, 9.51, 9.96], "Ga37": [2.34, 5.07, 5.67], "Ga38": [6.11, 4.3, 9.17], "Ga39": [0.19, 2.93, 9.98], "Ga40": [1.76, 9.59, 3.54], "Ga41": [5.45, 4.99, 6.27], "Ga42": [9.3, 7.79, 1.32], "O43": [0.67, 5.65, 4.84], "O44": [8.42, 4.74, 5.06], "O45": [9.87, 1.63, 9.94], "O46": [1.35, 1.06, 3.73], "O47": [4.57, 8.45, 7.22], "O48": [9.44, 6.3, 0.33], "O49": [6.98, 5.29, 10.53], "O50": [6.32, 3.35, 6.48], "O51": [10.19, 9.11, 7.94], "O52": [9.38, 10.47, 2.79], "O53": [3.31, 0.21, 2.27], "O54": [7.96, 6.62, 8.27], "O55": [5.05, 6.97, 1.65], "O56": [0.92, 10.22, 9.39], "O57": [5.86, 0.36, 5.68], "O58": [6.41, 2.52, 10.02], "O59": [6.35, 0.44, 2.95], "O60": [6.27, 6.57, 5.77], "O61": [1.62, 4.32, 10.32], "O62": [8.36, 1.51, 7.41], "O63": [7.78, 8.47, 3.81], "O64": [10.22, 7.58, 2.89], "O65": [8.16, 10.44, 9.82], "O66": [10.25, 4.5, 9.85], "O67": [0.38, 8.89, 4.62], "O68": [3.64, 5.74, 10.38], "O69": [8.52, 2.85, 2.34], "O70": [0.92, 5.52, 1.83], "O71": [4.03, 4.3, 5.38], "O72": [4.33, 3.49, 8.84], "O73": [3.28, 6.74, 5.17], "O74": [3.1, 8.75, 10.64], "O75": [2.18, 5.53, 7.55], "O76": [7.44, 8.9, 7.27], "O77": [5.54, 0.32, 8.58], "O78": [3.28, 0.93, 7.07], "O79": [2.23, 7.81, 2.95], "O80": [1.09, 9.78, 1.73], "O81": [7.93, 3.86, 8.5], "O82": [5.6, 9.77, 0.94], "O83": [10.49, 6.39, 7.51], "O84": [9.42, 10.05, 5.62], "O85": [0.97, 7.19, 9.83], "O86": [3.13, 3.08, 2.04], "O87": [3.21, 1.14, 9.99], "O88": [0.48, 1.89, 1.13], "O89": [9.24, 7.21, 5.5], "O90": [3.11, 9.82, 5.07], "O91": [5.81, 7.92, 9.49], "O92": [5.99, 3.47, 3.66], "O93": [4.11, 1.82, 4.41], "O94": [7.49, 8.07, 1.14], "O95": [7.46, 5.83, 2.9], "O96": [3.5, 5.32, 2.93], "O97": [1.15, 2.55, 8.43], "O98": [0.75, 0.82, 6.42], "O99": [10.28, 9.09, 0.47], "O100": [5.37, 5.64, 8.01], "O101": [1.76, 3.19, 5.65], "O102": [7.83, 1.84, 4.92], "O103": [1.56, 8.43, 7.06], "O104": [5.03, 8.63, 3.61], "O105": [10.06, 3.75, 6.6], "Na106": [10.57, 4.43, 3.13]}}, "gap_in_hse06_ev": 3.86, "gap_in_r2scan_ev": 2.68, "levels": [{"charges": "+1/0", "above_valence_edge_in_hse06_ev": null, "below_conduction_edge_in_hse06_ev": null, "notes_on_hse06": ["Here there is no value, as a carrier is spread over the cell at charge 0."]}], "states_in_hse06": [{"charge": "+1", "unpaired_electrons": 0, "lowest_of_the_charges_tried_at_fermi_levels": "throughout the gap", "formation_energy_in_r2scan_ev": -4.43, "correction_included_in_hse06_ev": 0.29, "bonds_of_the_added_Na": "O at 2.33, O at 2.47, O at 2.47 Å", "unpaired_electrons_tried_in_either_method": [0], "starts": {"HSE06": 1, "r²SCAN": 6}, "largest_force_ev_per_angstrom": 0.037, "relaxed_positions_of_atoms_that_moved_over_0.15_angstrom": {"Ga30": [2.09, 1.57, 2.02], "O69": [8.7, 2.88, 2.58], "Na106": [10.88, 3.09, 3.38]}}, {"charge": "0", "unpaired_electrons": 1, "carriers": "some spread over the cell", "bonds_of_the_added_Na": "O at 2.36, O at 2.46, O at 2.49 Å", "atoms_with_most_spin": [{"atom": "Ga1", "spin": 0.02, "from_the_added_atom_angstrom": 6.0, "bonds": "O at 1.86, O at 1.90, O at 1.93, O at 1.97, O at 2.02 Å"}], "unpaired_electrons_tried_in_either_method": [1], "starts": {"HSE06": 2, "r²SCAN": 13}, "largest_force_ev_per_angstrom": 0.007, "relaxed_positions_of_atoms_that_moved_over_0.15_angstrom": {"Ga30": [2.09, 1.56, 2.0], "O69": [8.72, 2.89, 2.58], "Na106": [10.93, 3.14, 3.37]}}]}